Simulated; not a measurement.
{"formula": "C8H10Mn3N8O10", "space_group": "P2_1/c", "property": "lattice thermal conductivity", "of": {"temperature_K": 300}, "method": {"name": "the phonons' Boltzmann equation with three-phonon, four-phonon and isotope scattering but none by spins, and wave-like tunnelling between branches, on forces from r²SCAN+rVV10", "program": "The DFT code, phono3py 4.13 and FourPhonon 1.3, with our own scripts for the force constants", "known_error": "In our tests near 300 K, some in PBEsol, crystals that were too anharmonic for this method or had imaginary modes came out at 0.3 to 4 times the measured value."}, "notes": ["The forces are those of the antiferromagnetic state that was calculated, at 0 K. Heat that the spins carry is left out, and so is their scattering of phonons. That scattering would lower the lattice's part, above all where the spins are disordered. In our test at 300 K, MnF₂, MnO and MnTe, and NiO and Fe₂O₃ with a U, came out at 0.7 to 1.4 times their measured conductivities, but Cr₂O₃ at 3.4 times.", "An element's sites are numbered in the order in which the structure lists them.", "Wavevectors q are in the reciprocal axes of the conventional cell.", "The remaining notes are on the crystal's structure and ground state.", "Without a U, the gap in r²SCAN+rVV10 of a compound with moments on an open d shell can be several times too narrow.", "r²SCAN+rVV10 can choose the wrong magnetic order, or give one to a crystal that really has none."], "caution": "Some of these results are doubtful; see the notes after them.", "values": {"conductivity_W_per_m_K": null}, "structure": {"cell": {"a": 11.999, "b": 9.378, "c": 6.931, "beta": 97.44}, "sites": [["Mn", "2a", 0, 0, 0], ["Mn", "4e", 0.3829, 0.0068, 0.6257], ["C", "4e", 0.222, 0.0472, 0.2427], ["C", "4e", 0.2313, 0.6027, 0.6786], ["C", "4e", 0.3083, 0.7138, 0.7194], ["C", "4e", 0.4214, 0.7292, 0.8272], ["O", "4e", 0.1384, 0.1172, 0.1679], ["O", "4e", 0.2956, 0.0975, 0.3737], ["O", "4e", 0.3548, 0.1286, 0.8725], ["O", "4e", 0.4679, 0.6214, 0.9143], ["O", "4e", 0.4671, 0.6494, 0.3302], ["N", "4e", 0.0573, 0.0773, 0.7249], ["N", "4e", 0.1407, 0.6601, 0.5705], ["N", "4e", 0.1582, 0.7021, 0.0475], ["N", "4e", 0.2593, 0.6679, 0.1361], ["H", "4e", -0.0102, 0.1062, 0.6275], ["H", "4e", 0.1004, 0.0019, 0.6597], ["H", "4e", 0.1065, 0.1662, 0.7432], ["H", "4e", 0.3254, 0.2272, 0.8648], ["H", "4e", 0.4157, 0.1299, 0.9821]], "relaxed_in": "r²SCAN+rVV10", "starting_structure": "a measured one from the Crystallography Open Database"}, "ground_state": {"method": "r²SCAN+rVV10", "program": "dft", "energy_above_hull_meV_per_atom": 143, "magnetic_order": "antiferromagnetic", "kind_of_order_is_decided_in_this_method": false}, "notes_on_the_results": {"notes": ["The conductivity isn't settled, since the calculation gives its phonons a mean width of 34.9% of their frequencies, counting none as over 100%, which is too wide for the method, whose limit is 8%. That width may be the method's error, since the crystal has stiff bonds, with phonons up to 3530 cm⁻¹, and where such bonds swing, as in a molecular ion, this method can overstate four-phonon scattering. Without four-phonon scattering, whose calculated rates are unsure once they are so high, the mean width would be 3.9%. The fitted force constants give no imaginary phonon.", "The solution itself came to 1.33 W/(m K), as a mean over directions. That and the figures below may be far off, and count as no values. In our tests, crystals that were too anharmonic mostly came out at 0.4 to 0.9 times their measured conductivities, but CuI at 4 times. The force constants were fitted to the forces in 70 randomly displaced supercells, with Born charges found by perturbation theory with PBEsol+U, on the crystal as relaxed in that, with a U of 3.9 eV on Mn.", "By direction, the solution came to 1.52 W/(m K) along a, 1.40 along b and 0.94 along c, and its principal values are 0.69, 1.40 and 1.91. The lowest lies 27° from c.", "The heat capacity is 2.09 MJ/(m³ K). In displacements as large as classical thermal motion's, the cubic forces are 13% of the harmonic ones. The strongest bonds set that figure, which says little of a loosely held atom. Over all the modes, most of which carry little heat, the phonons' widths are on average 34.9% of their frequencies, and would be 3.9% without four-phonon scattering. Four-phonon collisions make 51% of the scattering of those that carry the heat.", "Half of the heat is carried by phonons below 42 cm⁻¹, and nine tenths below 81, in a spectrum that reaches 3530 and whose widest gap runs from 1705 to 3248. Half is carried by free paths of over 11 nm, in modes that hold 0.27% of the heat capacity. Half is carried by phonons that are faster than 2.4 km/s, and half by those that live longer than 3.8 ps. These medians follow whichever modes still carry the heat, so more scattering can raise them. Those figures are of the mean over directions. In the worst one, half of the heat is carried by modes that hold 0.11% of the heat capacity, and the carriers' velocities have a median component that way of 1.6 km/s, and their lifetimes a median of 5.9 ps. In the best, those are 0.15%, 2.8 km/s and 3.8 ps.", "By frequency, 47% of the heat is carried below 40 cm⁻¹, and from there, in steps of 20 cm⁻¹, the shares are 37, 6, 5 and 2%, with 4% above 120. By branch, counted from the lowest at each wavevector, the first 6 carry 22, 31, 20, 2, 9 and 2%, and the other 228 together 14%.", "These are the 8 modes with the largest shares of the heat on this mesh of 45 wavevectors, each with its number of equivalent wavevectors, its frequency, speed and lifetime, and their joint share: branch 3 at q = (0, 0, 1/5), ×2, 47 cm⁻¹, 6.0 km/s, 3.8 ps, 16.0%; branch 2 at q = (0, 0, 1/5), ×2, 24 cm⁻¹, 2.4 km/s, 14 ps, 9.5%; branch 2 at q = (1/3, 0, −1/5), ×2, 31 cm⁻¹, 2.5 km/s, 10 ps, 7.7%; branch 2 at q = (1/3, 0, 0), ×2, 31 cm⁻¹, 3.0 km/s, 6.8 ps, 7.3%; branch 5 at q = (1/3, 0, 0), ×2, 54 cm⁻¹, 5.7 km/s, 1.8 ps, 7.1%; branch 1 at q = (0, 1/3, 0), ×2, 27 cm⁻¹, 2.2 km/s, 5.7 ps, 4.4%; branch 1 at q = (0, 0, 1/5), ×2, 22 cm⁻¹, 2.3 km/s, 5.9 ps, 3.6%; branch 1 at q = (1/3, 0, −1/5), ×2, 23 cm⁻¹, 1.9 km/s, 7.7 ps, 3.1%. The modes nearest Γ also stand for the longer waves that the mesh misses, so their shares, and those of the lowest frequencies, depend on the mesh. The four-phonon rates are sampled at random, so the lifetime and share of a mode that is scattered mostly that way can be far off.", "It would be 45% higher without four-phonon scattering, the same with one isotope of each element, and the same by relaxation times. Tunnelling between modes gives 75% of it, or 0.99 W/(m K), which is left out of the shares of the heat above. Our own correction for the longest sound waves, which phono3py's mesh samples poorly, gives 7% of the conductivity. In grains of 100 nm, whose walls scatter every phonon, it is 1.28 W/(m K), or 96% as much. That includes 0.99 W/(m K) of tunnelling, which was calculated again with the walls' scattering added to the modes' widths. Of the heat in those grains, tunnelling aside, half is carried below 43 cm⁻¹ and nine tenths below 85, and the lowest three branches carry 70%. With tunnelling, the conductivity within such a grain is 1.45 W/(m K) along a, 1.38 along b and 0.88 along c. Tunnelling isn't calculated again for the mean values without four-phonon scattering and with one isotope of each element, but is held at 0.99 W/(m K).", "By the fitted force constants, the lowest optical mode at Γ is 53 cm⁻¹, with 47% of its kinetic energy on Mn (32% on Mn1 and 15% on Mn2), 28% on O (13% on O1) and 15% on N (11% on N1); and the lowest mode of the waves that double the cell, at q = (1/2, 0, 0), is 30 cm⁻¹, moving the atoms mostly along c, with 40% of its kinetic energy on O (11% on O5), 31% on Mn (31% on Mn2) and 18% on C. Under 40 cm⁻¹ the fit can be off by tens of cm⁻¹, and can hide a weak instability. A mode can be low because its atoms are heavy, so these shares needn't show which atom is held most loosely.", "At 300 K its phonons are strongly damped. Heat then also shifts their frequencies, which is left out, and can change the value by a third or more. The widths and the four-phonon share may be too high, and the conductivity too low, since the crystal has stiff bonds, with phonons up to 3530 cm⁻¹, and where such bonds swing, as in a molecular ion, this method can overstate four-phonon scattering. Hydrogen's zero-point motion is large, and its effect on the force constants is left out. In our test, r²SCAN gave LiH 1.5 times its measured conductivity, and NaH 3 times a pressed pellet's.", "A separate calculation of its harmonic spectrum, by frozen waves, found no imaginary mode at its own wavevectors.", "The remaining notes are on the crystal's structure and ground state.", "Its volume ends 8% smaller than in the measured structure from which it began.", "The magnetic order is undecided, since the lowest states are too close to rank with confidence.", "The gap depends on the order: in r²SCAN+rVV10 and on the same k-points, another state, with a net moment of 5.0 μB per formula unit, has a gap that is 0.06 eV narrower."]}, "run_times": {"this_property": ["Drawing of randomly displaced supercells: 17 s on 4 vCPUs (AMD EPYC).", "r²SCAN+rVV10 single point, 74 runs (spin-polarised): from 51 s (234 atoms, 4 k-points) to 6.3 min (390 atoms, 2×2×2 k-mesh) on 16 vCPUs (Intel Xeon), summing to 2.8 h.", "PBEsol+U single point, 2 runs (78 atoms, spin-polarised): 19 s (12 k-points) and 2.3 min (48 k-points) on 16 vCPUs (Intel Xeon).", "PBEsol+U relaxation, 2 runs (78 atoms, 12 k-points, spin-polarised): 21 s (2 steps) and 46 s (9 steps) on 16 vCPUs (Intel Xeon).", "PBEsol+U single point with band energies, 2 runs (78 atoms, 48 k-points, spin-polarised): 1.8 min (bands at 82 k-points) and 2.0 min (bands at 59 k-points) on 16 vCPUs (Intel Xeon).", "PBEsol+U DFPT permittivity and Born charges with their ground state (78 atoms, 24 k-points, further k-points of its own for the field's response, spin-polarised): 4.3 min on 16 vCPUs (Intel Xeon).", "phono3py and FourPhonon, phonon Boltzmann transport with three-phonon scattering and randomly sampled four-phonon processes, after a fit of force constants to given forces (78 atoms, 45 three-phonon q-points): 57 min on 16 vCPUs (Intel Xeon).", "Together these used 64 vCPU-hours."]}}